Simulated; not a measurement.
{"material": "amorphous Co₆₉Fe₁₇Ta₁₄", "nominal_atomic_percent": {"Co": 69.0, "Fe": 17.0, "Ta": 14.0}, "how_its_cells_were_made": "The learned potential PET-OMat-S 1.0 cooled 4 melts of about 100 atoms (starting temperature 1900 to 2300 K) at 15 to 160 K/ps, with its pressure corrected to DFT's, to 45% of their starting temperature, and then to 300 K in a few ps. VASP, in r²SCAN at one k-point, with collinear spin from a ferromagnetic start, then relaxed each glass's atoms and volume at 0 K. So fast a quench leaves more disorder than a real glass has, and the composition may really crystallise or unmix.", "cell": "Number 2 of 4. One cell's values scatter about the glass's.", "atoms_in_the_cell": {"Co": 70, "Fe": 17, "Ta": 14}, "structure": {"method": "A learned potential's quench, relaxed in r²SCAN by VASP.", "cubic_cell_side_angstrom": 10.661, "positions_angstrom": {"Co": [[3.77, 7.74, 3.35], [4.84, 4.48, 6.98], [0.25, 8.22, 4.82], [3.31, 1.32, 3.62], [0.93, 1.09, 2.86], [7.08, 10.57, 0.79], [8.95, 4.48, 2.01], [2.18, 9.5, 3.3], [2.92, 0.22, 1.5], [5.5, 10.33, 6.65], [2.18, 5.55, 0.02], [9.67, 0.15, 1.5], [9.22, 2.13, 3.17], [1.11, 0.91, 0.1], [0.95, 5.06, 1.89], [7.31, 0.7, 3.1], [4.23, 3.98, 0.16], [4.42, 0.38, 8.49], [1.85, 2.53, 5.02], [2.49, 2.79, 1.61], [1.09, 9.46, 1.18], [8.9, 4.98, 8.54], [4.85, 10.27, 0.07], [2.57, 8.1, 5.39], [6.22, 7.63, 3.37], [10.39, 1.92, 5.19], [1.26, 6.77, 6.77], [10.49, 4.9, 10.37], [4.47, 6.42, 9.88], [2.62, 4.89, 6.15], [8.76, 8.72, 0.18], [7.09, 6.38, 5.35], [7.41, 4.45, 6.8], [10.41, 2.76, 9.02], [6.21, 3.88, 5.01], [2.66, 9.82, 9.81], [3.88, 2.8, 8.35], [3.44, 1.58, 10.31], [0.41, 4.68, 5.51], [7.1, 3.02, 3.11], [8.05, 2.57, 8.13], [7.96, 1.95, 1.19], [9.99, 0.9, 7.32], [5.91, 6.48, 7.3], [10.11, 8.59, 2.55], [5.8, 2.23, 7.04], [9.27, 9.72, 6.03], [8.17, 7.0, 2.06], [2.62, 4.08, 3.58], [0.68, 4.99, 8.18], [0.3, 3.6, 3.47], [7.17, 8.52, 6.81], [6.78, 9.77, 9.27], [9.72, 3.49, 6.84], [7.02, 5.36, 3.21], [8.99, 9.09, 8.27], [1.54, 3.04, 7.24], [3.39, 5.67, 1.98], [3.95, 10.0, 4.87], [1.52, 7.37, 2.26], [6.55, 3.94, 1.02], [3.07, 4.97, 8.52], [1.87, 3.32, 9.88], [8.12, 5.81, 0.13], [3.47, 1.2, 6.41], [7.84, 9.22, 2.45], [6.3, 8.23, 0.6], [5.13, 8.15, 5.63], [3.7, 6.87, 7.22], [4.05, 3.15, 5.29]], "Fe": [[9.98, 6.17, 3.5], [7.54, 0.32, 7.49], [5.62, 6.08, 1.36], [4.82, 3.94, 2.89], [9.59, 10.5, 3.89], [1.79, 6.17, 4.18], [10.33, 6.93, 0.84], [7.02, 9.83, 4.82], [5.46, 1.36, 4.58], [4.82, 8.52, 8.8], [0.16, 9.45, 9.74], [10.02, 7.07, 9.04], [0.56, 9.0, 7.33], [8.77, 4.29, 4.68], [3.11, 9.42, 7.21], [8.41, 3.49, 10.27], [8.5, 7.99, 4.41]], "Ta": [[1.34, 10.65, 5.4], [7.33, 7.27, 9.05], [2.01, 7.47, 9.15], [5.19, 9.8, 2.68], [10.52, 2.71, 1.02], [9.38, 6.55, 6.51], [5.1, 1.78, 1.68], [9.04, 0.71, 9.76], [7.93, 1.85, 5.49], [6.15, 4.54, 9.14], [3.59, 8.18, 0.89], [4.57, 5.85, 4.65], [1.67, 0.88, 8.34], [6.17, 1.76, 9.69]]}}, "density": {"method": "The volume that VASP's r²SCAN gave after the learned potential's quench.", "known_error": "Against 31 measured amorphous metals it was 3% high on average, and its root-mean-square error in a change was 9%.", "g_per_cm3": 10.4}}